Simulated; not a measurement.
{"formula": "SrTaIr2Al", "space_group": "I-4m2", "property": "electric field gradients and quadrupole couplings", "method": {"name": "r²SCAN", "program": "dft", "known_error": "These runs use's own PAW data, which differ from the ground state's."}, "notes": ["The gradients are for atoms at rest. Vzz is the tensor's principal value of largest size. A coupling is the size of eQVzz/h, for the isotope's tabulated quadrupole moment Q (Stone, IAEA, INDC(NDS)-0833, 2021).", "Spin–orbit coupling is left out, which can move the gradients at and beside Ta and Ir. In our tests it moved some heavy elements' by next to nothing, and Bi's in Bi₂Se₃ by over half."], "caution": "Some of these results are doubtful; see the notes after them.", "values": {"sites": {"Sr": {"Vzz_1e21_V_per_m2": 4.46, "asymmetry": 0.0, "isotope": "87Sr", "quadrupole_coupling_size_MHz": 32.9, "highest_NQR_line_MHz": 5.49}, "Ta": {"Vzz_1e21_V_per_m2": 9.54, "asymmetry": 0.0, "isotope": "181Ta", "quadrupole_coupling_size_MHz": 732, "highest_NQR_line_MHz": 157}, "Ir": {"Vzz_1e21_V_per_m2": -21.9, "asymmetry": 0.7, "Vzz_axis": "along c (towards a neighbouring Ir)", "isotope": "191Ir", "quadrupole_coupling_size_MHz": 431, "highest_NQR_line_MHz": 233}, "Al": {"Vzz_1e21_V_per_m2": 0.63, "asymmetry": 0.0, "isotope": "27Al", "quadrupole_coupling_size_MHz": 2.22, "highest_NQR_line_MHz": 0.665}}}, "structure": {"cell": {"a": 4.231, "c": 11.214}, "sites": [["Sr", "2a", 0, 0, 0], ["Ta", "2c", 0, 0.5, 0.25], ["Ir", "4e", 0, 0, 0.3801], ["Al", "2d", 0, 0.5, 0.75]], "relaxed_in": "r²SCAN", "starting_structure": "a calculated one from the Alexandria database"}, "ground_state": {"method": "r²SCAN", "program": "dft", "energy_above_hull_meV_per_atom": null, "magnetic_order": "none"}, "notes_on_the_results": {"notes": ["By Löwdin's projections in the DFT code, Ir's d orbitals hold 8.05 electrons, and dxy + dx²−y² − (dxz + dyz)/2 − dz² is +0.13, with z along the axis of Vzz. These counts move charge from anions to cations, so they compare only between sites with like neighbours, and to about 0.03 electron. A positive imbalance makes Vzz more positive, but uneven p orbitals, which aren't counted, often outweigh it.", "The gradient at Ir is less sure than the known error says.", "At Sr, Ta and Al, a coarser mesh of k-points may change the gradient by up to a quarter, or by 0.04 × 10²¹ V/m² where it is small.", "The remaining notes are on the crystal's structure and ground state.", "We don't give the energy above the hull, which is in doubt."]}, "run_times": {"this_property": ["r²SCAN single point with electric field gradients (5 atoms, 4,000 k-points): 2.3 min on 4 vCPUs (Intel Xeon).", "r²SCAN single point with electric field gradients on a coarser k-mesh as a check (5 atoms, 1,944 k-points): 54 s on 4 vCPUs (Intel Xeon).", "r²SCAN single point (5 atoms, 864 k-points): 25 s on 4 vCPUs (Intel Xeon).", "Together these used 15 vCPU-minutes."]}}